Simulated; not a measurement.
{"formula": "Cu(OH)F", "space_group": "P2_1/c", "property": "lattice thermal conductivity", "of": {"temperature_K": 300}, "method": {"name": "the phonons' Boltzmann equation with three-phonon, four-phonon and isotope scattering but none by spins, and wave-like tunnelling between branches, on forces from r²SCAN+rVV10", "program": "The DFT code, phono3py 4.13 and FourPhonon 1.3, with our own scripts for the force constants", "known_error": "In our test of r²SCAN+rVV10 near 300 K on 14 crystals of layers or chains, and none of molecules, it was typically a factor of 1.4 from the measured value, and mostly too high. None of those was a metal or a magnet, or held hydrogen."}, "notes": ["The conductivity is a mean over directions, for the perfect lattice as it is at 0 K, whether or not that survives to this temperature.", "The force constants were fitted to the forces in 86 randomly displaced supercells, with Born charges found by perturbation theory with PBEsol+U, on the crystal as relaxed in that, with a U of 7 eV on Cu.", "Across weak bonds the value is the least sure: in three layered crystals, other random supercells moved it by 11 to 24%, and the ratio of the best direction to the worst by up to 37%.", "The forces are those of the antiferromagnetic state that was calculated, at 0 K. Heat that the spins carry is left out, and so is their scattering of phonons. That scattering would lower the lattice's part, above all where the spins are disordered. In our test at 300 K, MnF₂, MnO and MnTe, and NiO and Fe₂O₃ with a U, came out at 0.7 to 1.4 times their measured conductivities, but Cr₂O₃ at 3.4 times.", "The strongest bonds set the cubic forces' share, which says little of a loosely held atom.", "The carriers' medians are weighted by the heat that each mode carries, and that of the free path needn't be the product of the other two. These medians follow whichever modes still carry the heat, so more scattering can raise them.", "Branches are counted from the lowest at each wavevector.", "The phonons' mesh has 441 wavevectors, and a listed mode's share of the heat is that of all its equivalent wavevectors together. The modes nearest Γ also stand for the longer waves that the mesh misses, so their shares, and those of the lowest frequencies, depend on the mesh.", "Tunnelling between branches is in the conductivity, and is left out of the shares of the heat and of the medians.", "Hydrogen's zero-point motion is large, and its effect on the force constants is left out. In our test, r²SCAN gave LiH 1.5 times its measured conductivity, and NaH 3 times a pressed pellet's.", "The heat capacity and the diffusivity too are the vibrations' alone.", "Wavevectors q are in the reciprocal axes of the conventional cell.", "The remaining notes are on the crystal's structure and ground state.", "Without a U, the gap in r²SCAN+rVV10 of a compound with moments on an open d shell can be several times too narrow.", "r²SCAN+rVV10 can choose the wrong magnetic order, or give one to a crystal that really has none."], "structure": {"cell": {"a": 5.039, "b": 6.309, "c": 5.291, "beta": 113.61}, "sites": [["Cu", "4e", 0.01, 0.1208, 0.2428], ["O", "4e", 0.174, 0.6383, 0.6613], ["H", "4e", 0.3891, 0.6368, 0.7494], ["F", "4e", 0.2722, 0.1127, 0.6275]], "relaxed_in": "r²SCAN+rVV10", "starting_structure": "a measured one from the Crystallography Open Database"}, "values": {"conductivity_W_per_m_K": 7.6, "conductivity_by_axis_W_per_m_K": {"a": 6.3, "b": 7.6, "c": 8.8}, "isotopically_pure_conductivity_W_per_m_K": 7.7, "conductivity_in_100_nm_grains_W_per_m_K": 5.4, "conductivity_by_axis_within_one_100_nm_grain_W_per_m_K": {"a": 4.1, "b": 5.6, "c": 6.6}, "frequency_below_which_heat_is_carried_in_100_nm_grains_cm-1": {"50%": 70, "90%": 158}, "percent_of_heat_by_the_lowest_three_branches_in_100_nm_grains": 75, "lattice_thermal_diffusivity_mm2_per_s": 2.7, "isochoric_heat_capacity_MJ_per_m3_K": 2.81, "heat_carriers": {"median_free_path_nm": 30, "median_speed_km_per_s": 2.9, "median_lifetime_ps": 8.9, "percent_of_heat_capacity_that_carries_half_the_heat": 1.5}, "frequency_below_which_heat_is_carried_cm-1": {"50%": 58, "90%": 133}, "percent_of_heat_by_frequency_cm-1": {"0 to 40": 28, "40 to 60": 23, "60 to 80": 17, "80 to 100": 12, "100 to 120": 7, "120 to 140": 4, "140 to 160": 2, "160 to 180": 1, "180 to 200": 1, "over 200": 5}, "percent_of_heat_by_branch": {"1": 35, "2": 30, "3": 16, "4": 5, "5": 2, "6": 1, "7 to 48": 10}, "modes_that_carry_the_most_heat": [{"branch": 1, "at": "q = (0, 0, 1/7)", "equivalent_wavevectors": 2, "frequency_cm-1": 24, "speed_km_per_s": 4.0, "lifetime_ps": 48, "percent_of_heat": 2.5}, {"branch": 1, "at": "q = (1/9, 0, −1/7)", "equivalent_wavevectors": 2, "frequency_cm-1": 24, "speed_km_per_s": 4.0, "lifetime_ps": 44, "percent_of_heat": 2.3}, {"branch": 1, "at": "q = (0, 1/7, 1/7)", "equivalent_wavevectors": 4, "frequency_cm-1": 28, "speed_km_per_s": 3.8, "lifetime_ps": 28, "percent_of_heat": 2.1}, {"branch": 1, "at": "q = (1/9, 1/7, −1/7)", "equivalent_wavevectors": 4, "frequency_cm-1": 26, "speed_km_per_s": 3.4, "lifetime_ps": 34, "percent_of_heat": 2.1}, {"branch": 2, "at": "q = (1/9, 1/7, 0)", "equivalent_wavevectors": 4, "frequency_cm-1": 32, "speed_km_per_s": 3.1, "lifetime_ps": 38, "percent_of_heat": 1.8}, {"branch": 2, "at": "q = (1/9, 1/7, −1/7)", "equivalent_wavevectors": 4, "frequency_cm-1": 34, "speed_km_per_s": 2.8, "lifetime_ps": 39, "percent_of_heat": 1.6}, {"branch": 3, "at": "q = (0, 1/7, 0)", "equivalent_wavevectors": 2, "frequency_cm-1": 39, "speed_km_per_s": 5.1, "lifetime_ps": 23, "percent_of_heat": 1.6}, {"branch": 2, "at": "q = (0, 1/7, 1/7)", "equivalent_wavevectors": 4, "frequency_cm-1": 33, "speed_km_per_s": 2.9, "lifetime_ps": 34, "percent_of_heat": 1.5}], "heat_capacity_weighted_anharmonic_linewidth_percent_of_frequency": 2.1, "cubic_forces_at_classical_thermal_displacements_percent_of_harmonic": 22, "four_phonon_percent_of_heat_carrying_phonons_scattering": 11, "tunnelling_percent_of_conductivity": 4}, "ground_state": {"method": "r²SCAN+rVV10", "program": "dft", "energy_above_hull_meV_per_atom": 5, "magnetic_order": "antiferromagnetic"}, "notes_on_the_results": {"notes": ["The conductivity would be 13% higher without four-phonon scattering, and unchanged in the relaxation-time approximation.", "Our own correction for the longest sound waves, which phono3py's mesh samples poorly, gives 12% of the conductivity.", "The grains' walls are taken to scatter every phonon. The conductivity in grains includes 0.29 W/(m K) of tunnelling, which was calculated again with the walls' scattering added to the modes' widths. The values by axis within one grain include tunnelling.", "Tunnelling isn't calculated again for the mean values without four-phonon scattering and with one isotope of each element, but is held at 0.29 W/(m K).", "By the fitted force constants, the lowest optical mode at Γ is 111 cm⁻¹, moving the atoms mostly along a, with 83% of its kinetic energy on Cu; and the lowest mode of the waves that double the cell, at q = (1/2, 0, 0), is 32 cm⁻¹, moving the atoms mostly along c, with 67% of its kinetic energy on Cu, 17% on F and 16% on O. Under 40 cm⁻¹ the fit can be off by tens of cm⁻¹, and can hide a weak instability. A mode can be low because its atoms are heavy, so these shares needn't show which atom is held most loosely.", "A separate calculation of its harmonic spectrum, by frozen waves, found no imaginary mode at its own wavevectors.", "The remaining notes are on the crystal's structure and ground state.", "The crystal lies 5 meV per atom above another structure of this formula, one from our own calculations in space group P2_12_12_1."]}, "run_times": {"this_property": ["Drawing of randomly displaced supercells: 2 s on 4 vCPUs (Intel Xeon).", "r²SCAN+rVV10 single point, 90 runs (spin-polarised): from 10 s (48 atoms, 12 k-points) to 45 s (80 atoms, 18 k-points) on 16 vCPUs (AMD EPYC), summing to 31 min.", "PBEsol+U single point, 4 runs (16 atoms, spin-polarised): from 12 s (45 k-points, light settings) to 20 s (60 k-points) on 4 vCPUs (AMD EPYC), summing to 64 s.", "PBEsol+U search for the lowest filling of the orbitals, 2 runs (16 atoms, 20 k-points, spin-polarised, light settings): 11 to 15 s each on 4 vCPUs (AMD EPYC).", "PBEsol+U relaxation, 2 runs (16 atoms, spin-polarised): 20 s (60 k-points, 8 steps) and 22 s (240 k-points, 2 steps) on 16 vCPUs (AMD EPYC).", "PBEsol+U single point with band energies, 2 runs (16 atoms, 240 k-points, spin-polarised): 18 s (bands at 32 k-points) and 28 s (bands at 148 k-points) on 16 vCPUs (AMD EPYC).", "PBEsol+U DFPT permittivity and Born charges with their ground state (16 atoms, 120 k-points, further k-points of its own for the field's response, spin-polarised): 35 s on 16 vCPUs (AMD EPYC).", "phono3py and FourPhonon, phonon Boltzmann transport with three-phonon scattering and randomly sampled four-phonon processes, after a fit of force constants to given forces (16 atoms, 441 three-phonon q-points): 3.6 min on 16 vCPUs (AMD EPYC).", "Together these used 10 vCPU-hours."]}}